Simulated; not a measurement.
{"formula": "ScN", "space_group": "Fm-3m", "property": "point defect", "of": {"defect": "interstitial Sc"}, "method": {"name": "HSE06 supercell at one k-point, with the atoms relaxed from where r²SCAN left them after a search in PBEsol, and corrected for its size, with r²SCAN's changes of energy in a larger supercell of 128 atoms", "program": "VASP 6.6.1, with our DFT code for the band gap and the permittivities, and pydefect 0.10.1 for the correction", "known_error": "This sort of defect wasn't checked systematically, but donors' levels deeper than 0.1 eV were 0.3 eV from measured ones on average, and anion vacancies' 0.5 eV; those tests had no larger supercell and no relaxation in the hybrid."}, "notes": ["Charges from +3 to +1 were calculated, in a supercell of 54 atoms whose images lie 9.5 Å apart. There, at one mean-value k-point, away from Γ, VASP relaxed four defect structures with PBEsol, and then, with r²SCAN, the best at each charge that the defect held. A relaxation stops, often at its first step in the second functional, once it is predicted to gain under 4 meV more in the first or 8 meV in the second, and that gain is counted. One that runs out of steps may have up to 50 meV left. The size correction (after Kumagai and Oba) uses a static permittivity of 50.", "Only the nearest neighbours are listed, so longer bonds may be left out.", "A shallow level's depth isn't the hybrid's own, since the model takes its mass and permittivity from the study in r²SCAN."], "caution": "Some of these results are doubtful; see the notes after them.", "structure": {"cell": {"a": 4.498}, "sites": [["Sc", "4a", 0, 0, 0], ["N", "4b", 0.5, 0.5, 0.5]], "relaxed_in": "r²SCAN", "starting_structure": "a measured one from the Crystallography Open Database"}, "values": {"host_band_gap_eV": 0.92, "stable_charges": [3, 2, 1, 0], "further_charges_may_be_stable": true, "transition_levels": [{"charges": "+3/+2", "above_valence_band_eV": 0.91, "below_conduction_band_eV": 0.01, "kind": "shallow donor"}, {"charges": "+2/+1", "above_valence_band_eV": 0.92, "below_conduction_band_eV": 0.0, "kind": "shallow donor"}, {"charges": "+1/0", "above_valence_band_eV": 0.92, "below_conduction_band_eV": 0.0, "kind": "shallow donor"}]}, "ground_state": {"method": "r²SCAN", "program": "our DFT code", "energy_above_hull_meV_per_atom": 0, "magnetic_order": "none"}, "notes_on_the_results": {"notes": ["VASP then relaxed the perfect cell and two of the defect's structures in HSE06, on the same lattice. The perfect cell's atoms hardly moved. The valence-band top is the perfect cell's highest level, moved by r²SCAN's step from its k-point to the true top, and the gap of 0.9 eV is HSE06's by our DFT code.", "With r²SCAN, VASP also relaxed the states that are stable or nearly so in a larger supercell, of 128 atoms whose images lie 12.7 Å apart, and corrected them likewise. That changed their energies by −0.77 eV at +3. HSE06 wasn't run in that cell, and its energies at those charges are given the same changes.", "As the Fermi level rises through the gap, the defect's charge goes from +3 to +2, then +1, then 0. (+3/+2) is shallow: no deeper state of its electron was found, and a hydrogen-like model with a calculated band mass of 0.25 free-electron masses binds it by roughly 0.012 eV. (+2/+1) is shallow: no deeper state of its electron was found, and a hydrogen-like model with a calculated band mass of 0.25 free-electron masses binds it by under 0.01 eV. (+1/0) is shallow: no supercell had that charge, and a hydrogen-like model with a calculated band mass of 0.25 free-electron masses binds it by under 0.01 eV. No negative state was found to be stable in the gap.", "Counting from the valence-band top, the study from r²SCAN's energies, in the same gap, has (+3/+2) shallow, about 0.012 eV from the conduction-band bottom by a hydrogen-like model; (+2/+1) shallow, under 0.01 eV from the conduction-band bottom by a hydrogen-like model; (+1/0) shallow, under 0.01 eV from the conduction-band bottom by a hydrogen-like model.", "At a charge of +3, it has 4 N at 1.98 Å and 4 Sc at 2.34 Å.", "In HSE06 some of the charge is in a band at a charge of +2, so that state is left out.", "The defect's own relaxation in HSE06 gained 0.02 eV at +3.", "Where Sc has a partly filled d or f shell, its levels are less sure, since its starting structures and spins are r²SCAN's, and a hybrid too can misplace such a shell. No run was made at a charge of 0, so a deeper state there isn't ruled out. No run was made at a negative charge, since the search stops where PBEsol shows no level of the defect's own for more electrons, so such a state isn't ruled out.", "These further numbers aren't settled. A state at a charge of +2 isn't counted, since some of the charge is in a band. If it is counted, then by HSE06's own states, at +3 and +2, (+3/+2) lies 1.22 eV inside the conduction band. The energy of so spread an electron depends on the cell. At its one k-point, the perfect crystal's lowest empty level lies 0.99 eV above the conduction-band bottom, and the electron gains up to 0.21 eV by exchange with itself.", "The remaining notes are on the crystal's structure and ground state.", "In r²SCAN, a gap as narrow as this crystal's is often half the real one, or less."]}, "run_times": {"this_property": ["Our DFT code, r²SCAN single point (2 atoms, 7×7×7 k-mesh): 4 s on 4 vCPUs (AMD EPYC).", "Our DFT code, HSE06 single point with band energies (2 atoms, 9×9×9 k-mesh, bands at 1 k-point): 7 s on 16 vCPUs (AMD EPYC).", "Our DFT code, r²SCAN single point with band energies (2 atoms, 9×9×9 k-mesh, bands at 4 k-points): 3 s on 4 vCPUs (AMD EPYC).", "Our DFT code, r²SCAN DFPT Γ-point phonons, permittivity and Born charges with their ground state (2 atoms, 10×10×10 k-mesh, 14×14×14 k-mesh for the density and further k-points of its own for the field's response): 13 s on 4 vCPUs (AMD EPYC).", "pydefect, finite-size charge corrections, 8 runs: 1 to 3 s each on 4 vCPUs, summing to 16 s.", "Its runs, timed or not, include those on the perfect crystal, and the semilocal search for the defect's structures."]}}